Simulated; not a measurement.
{"formula": "Sc2I3Cl", "space_group": "C2/m", "property": "a calculation that gave no result", "of": {"calculation": "a fit to the energies of spin orders", "settings": {"transition": "Néel"}}, "method": {"name": "a fit to the energies of spin orders, for the crystal as relaxed in r²SCAN+rVV10", "program": "The DFT code for the ground state"}, "notes": ["The remaining notes are on the crystal's structure and ground state.", "Without a U, the gap in r²SCAN+rVV10 of a compound with moments on an open d shell can be several times too narrow.", "r²SCAN+rVV10 can choose the wrong magnetic order, or give one to a crystal that really has none."], "caution": "Some of these results are doubtful; see the notes after them.", "structure": {"cell": {"a": 27.915, "b": 4.019, "c": 6.721, "beta": 94.08}, "sites": [["Sc", "4i", 0.1152, 0, 0.3531], ["Sc", "4i", 0.3802, 0, 0.0494], ["I", "4i", 0.0571, 0, 0.7296], ["I", "4i", 0.1915, 0, 0.081], ["I", "4i", 0.3239, 0, 0.4217], ["Cl", "4i", 0.4378, 0, 0.7686]], "relaxed_in": "r²SCAN+rVV10", "starting_structure": "a calculated one from the Alexandria database"}, "ground_state": {"method": "r²SCAN+rVV10", "program": "dft", "energy_above_hull_meV_per_atom": 26, "magnetic_order": "antiferromagnetic"}, "notes_on_the_results": {"notes": ["Those differ slightly, which adds to the error of any difference between the runs, and can by itself fail a check.", "The calculation in r²SCAN+rVV10 gave no ordering temperature. The couplings were to be fitted to the energies of collinear orders. 15 runs were made, in cells of up to 24 atoms, of which 8 are left out, for moments that changed their sizes or directions. The k-meshes have 32 to 49 points. That leaves too few to fix the couplings, so there are no values. Spins that turn over or change size with their order don't follow a Heisenberg model.", "The remaining notes are on the crystal's structure and ground state.", "The ground state's band edges weren't searched for again with spin–orbit coupling, so its gap with that may be too wide."]}, "run_times": {"this_calculation": ["r²SCAN+rVV10 single point, 12 runs (spin-polarised): from 9 s (12 atoms, 49 k-points) to 1.8 min (24 atoms, 32 k-points) on 16 vCPUs (Intel Xeon), summing to 6.7 min.", "r²SCAN+rVV10 single point, 7 runs (spin-polarised): from 60 s (12 atoms, 49 k-points) to 6.2 min (24 atoms, 40 k-points) on 16 vCPUs (Intel Xeon), summing to 20 min.", "Together these used 7.1 vCPU-hours."]}}